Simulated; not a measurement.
{"formula": "Cu4Au3", "space_group": "I4/mmm", "property": "optical response and colour of a metal", "method": {"name": "r²SCAN", "program": "dft", "known_error": "In our tests on 21 metals, its reflectance near 633 nm missed the measured one by 4 percentage points in the median, but by 19 to 28 in copper, TiN and AuAl₂, and in an earlier test by 38 in VN."}, "notes": ["The spectrum is that of independent particles, without local fields or spin–orbit coupling. The free electrons' damping isn't calculated, but taken as 0.1 eV. The transitions between bands are smeared by 0.1 eV, and their lifetimes, which would smooth peaks and dips, are left out.", "A reflectance is a flat surface's at normal incidence, and the colour is that of its mirror reflection in daylight. They and ε are means over polarisations. The film is free-standing and has that mean ε, and the sunlight is AM1.5G. The sphere is far smaller than the wavelength, and a value for a range is a mean over photon energy.", "r²SCAN puts the filled d bands of Cu and Au too high, so any transitions from them begin too low, in a true metal by some tenths of an eV.", "The lowest plasmon is taken as the first energy at which ε₁ rises through zero with an ε₂ under 2, or under 5 if that zero is sharp."], "structure": {"cell": {"a": 3.052, "c": 21.214}, "sites": [["Cu", "4e", 0, 0, 0.1315], ["Cu", "4e", 0, 0, 0.4271], ["Au", "2a", 0, 0, 0], ["Au", "4e", 0, 0, 0.296]], "relaxed_in": "r²SCAN", "starting_structure": "a calculated one from the Alexandria database"}, "values": {"unscreened_plasma_energy_of_free_electrons_eV": 7.99, "least_unscreened_plasma_energy_over_polarisations_eV": 7.52, "polarisation_of_plasmon_and_onset": "none, as they are those of the mean ε", "lowest_plasmon_eV": null, "interband_onset_eV": null, "reflectance_percent": {"450 nm": 56, "550 nm": 66, "633 nm": 75, "650 nm": 77}, "permittivity_at_633_nm": {"ε1": -12, "ε2": 7.7}, "interband_ε2": {"0.5 eV": 60, "0.75 eV": 22, "1 eV": 16, "1.25 eV": 8.0, "1.5 eV": 4.8, "2 eV": 7.0, "3 eV": 6.4, "5 eV": 5.0}, "plasmonic_quality_−ε1/ε2_at_633_nm": 1.5, "colour_CIELAB": {"L*": 86, "a*": 2, "b*": 9, "C*": 10}, "sunlight_absorbed_by_an_opaque_piece_percent": 21, "daylight_through_a_10_nm_film_percent": 41, "width_of_hyperbolic_range_eV": 0.0, "absorption_of_a_small_sphere_in_water_um2_per_um3": {"400 to 700 nm": 29, "700 to 1350 nm": 1.7}, "mean_interband_ε2_from_800_to_2500_nm": 18}, "ground_state": {"method": "r²SCAN", "program": "dft", "energy_above_hull_meV_per_atom": 31, "magnetic_order": "none"}, "notes_on_the_results": {"notes": ["The free electrons' plasma energy is 7.99 eV (8.2 across c and 7.5 along c). The mean ε₁ first rises through zero at 5.79 eV, but with an ε₂ of 4.3 that is too damped to count as a plasmon. With such a loss a zero counts only if its width is under a fifth of its energy, and this one's width is more than that energy. The mean ε has no plasmon up to 23 eV.", "Up to 8 eV, the mean ε₂ of the transitions between bands has a local peak of 7.4 at 2.3 eV. It is already over 1 at 0.3 eV, the lowest energy that is looked at, so no onset is given.", "The absorption of a small sphere of it in water has no strong, clear peak between 0.5 and 5 eV, but rises to 79 μm² per μm³ by 5 eV. The sphere's plasmon needs ε₁ near −3.5 and a small ε₂.", "From 4.16 eV to 4.58 eV, ε₁ is negative for one polarisation and positive for another. But to count as hyperbolic it has to be larger in size than ε₂ in both, and no such range is 0.05 eV wide. Within that stretch it comes nearest at 4.28 eV, where ε is −0.81 + 5.3i across c and 0.56 + 5.4i along c.", "The remaining notes are on the crystal's structure and ground state.", "Another structure of this formula, one from Alexandria in space group Immm, lies 26 meV per atom below the crystal."]}, "run_times": {"this_property": ["r²SCAN single point with independent-particle optics (7 atoms, 675 k-points, 102 bands, k·p interpolation between the k-points): 40 s on 4 vCPUs (AMD EPYC)."]}}